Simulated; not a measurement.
{"formula": "Ca2Rh2CuSi3", "space_group": "Amm2", "property": "Bader charges", "method": {"name": "r²SCAN, with Bader's analysis of the density", "program": "our DFT code", "known_error": "In our tests on over 100 crystals, our DFT code's and VASP's mean charges of an element differed by 0.01 e in the median, and by about 0.3 e at most, in perchlorates, where our DFT code's match a calculation with all the electrons."}, "notes": ["Sites are numbered by element in the order of the structure's list, and are given only where an element's atoms differ by 0.05 e or more.", "A Bader charge is not an oxidation state: in a salt it's usually smaller, and in an alloy it also counts how the atoms share the space.", "Our own script averages the atoms' charges, and gives any maximum of the density on a bond between two like atoms of a non-metal or metalloid to those atoms.", "Electrons between the atoms, as in an electride, count as an atom's unless the density has a maximum there."], "values": {"mean_charges_e": {"Ca": 1.41, "Rh": -1.02, "Cu": -0.64, "Si": -0.04}, "charges_of_unlike_sites_e": {"Si1": 0.37, "Si2": 0.32, "Si3": -0.82}, "mean_basin_volumes_Å3": {"Ca": 13.2, "Rh": 20.2, "Cu": 19.8, "Si": 18.1}}, "structure": {"cell": {"a": 4.096, "b": 4.158, "c": 16.534}, "sites": [["Ca", "2a", 0, 0, 0], ["Ca", "2b", 0.5, 0, 0.2022], ["Rh", "2a", 0, 0, 0.3499], ["Rh", "2b", 0.5, 0, 0.8516], ["Cu", "2a", 0, 0, 0.6354], ["Si", "2a", 0, 0, 0.7778], ["Si", "2b", 0.5, 0, 0.4246], ["Si", "2b", 0.5, 0, 0.569]], "relaxed_in": "r²SCAN", "starting_structure": "a calculated one, made by putting other elements into a structure from the Materials Project or the Crystallography Open Database and relaxing it with the learned potential PET-OMat"}, "ground_state": {"method": "r²SCAN", "program": "our DFT code", "energy_above_hull_meV_per_atom": 0, "magnetic_order": "none"}, "run_times": {"this_property": ["Our DFT code, r²SCAN single point with Bader charges (8 atoms, 576 k-points): 45 s on 4 vCPUs (AMD EPYC)."]}}